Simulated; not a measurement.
{"formula": "Zr2Fe3Si", "space_group": "P6_3/mmc", "property": "orbital make-up of the electronic states", "method": {"name": "r²SCAN, with Löwdin's projections of the states", "program": "our DFT code", "known_error": "In our tests on 61 crystals, our DFT code and VASP agreed within 0.05 eV on a centre and 1 point on a share nine times in ten, but another choice of orbitals often changes a share by 10 to 60% of itself, and typically moves a centre by 0.1 eV, or by 0.3 for an early metal's d and 0.7 for a metal's p."}, "notes": ["Our DFT code projects the states on free atoms' orbitals, made orthogonal by Löwdin's method, and our own script averages over energy, so counts and shares are approximate.", "A shell's centre is the mean energy of the middle 80% of its filled states, over all its element's atoms, and its marks are the means around their 10% and 90% points. Its count includes its share of the bonds, so a formally empty shell has one too.", "Energies are from the Fermi level, and states are counted down to −12 eV, or −17 for Zr 4d and Si 3p. A shell may have gaps between its marks, so its centre is a mean and needn't be a level. Weight in a distant band can pull a mark far out, and the centre too.", "Densities of states are of both spins, and are converged to about 5%, except beside narrow peaks and in dips. Those at the Fermi level are averaged over about 0.1 eV, so beside a steep edge they take in its tail.", "The rest of the states lies in shells that aren't named, such as most elements' outer s, or in no orbital, as between the atoms. Most metals' empty p shells aren't projected on, so their neighbours' counts and shares take in part of that weight.", "The remaining notes are on the crystal's structure and ground state.", "r²SCAN can give a metal moments that are too large, or that the real one lacks, and can choose the wrong order."], "structure": {"cell": {"a": 4.982, "c": 8.166}, "sites": [["Zr", "4f", "1/3", "2/3", 0.0631], ["Fe", "6h", 0.8307, 0.6614, 0.25], ["Si", "2a", 0, 0, 0]], "relaxed_in": "r²SCAN", "starting_structure": "a calculated one from the Materials Project"}, "values": {"filled_shells": {"Zr 4d": {"electrons_per_atom": 3.2, "centre_eV": -2.32, "lower_mark_eV": -5.0, "upper_mark_eV": -0.6}, "Fe 3d": {"electrons_per_atom": 6.8, "centre_eV": -2.42, "lower_mark_eV": -4.1, "upper_mark_eV": -0.8}, "Si 3p": {"electrons_per_atom": 3.2, "centre_eV": -3.7, "lower_mark_eV": -5.8, "upper_mark_eV": -1.0}}, "states_at_the_fermi_level_per_eV_per_atom": 0.43, "mean_states_per_eV_per_atom_in_ranges_from_the_fermi_level": {"−1.5 to 0 eV": 0.96, "−0.3 to 0 eV": 0.41, "0 to 0.3 eV": 0.4, "0 to 1.5 eV": 0.88}, "shares_at_the_fermi_level_percent": {"Fe 3d": 43, "Zr 4d": 37, "Si 3p": 7, "the rest": 14}, "states_at_the_fermi_level_per_eV_per_atom_of_its_element": {"Zr 4d": 0.48, "Fe 3d": 0.37, "Si 3p": 0.18}}, "ground_state": {"method": "r²SCAN", "program": "our DFT code", "energy_above_hull_meV_per_atom": 0, "magnetic_order": "ferrimagnetic"}, "notes_on_the_results": {"notes": ["Within 1.5 eV of the Fermi level the density of states, per eV and atom and averaged over about 0.1 eV, is highest (1.57) at the lower end of that range. Within 1.5 eV of the Fermi level it is lowest (0.36) at +0.25 eV."]}, "run_times": {"this_property": ["Our DFT code, r²SCAN single point with density of states (12 atoms, 320 k-points, 1,800-point k-mesh for the density of states, spin-polarised): 27 s on 16 vCPUs (AMD EPYC)."]}}